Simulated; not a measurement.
{"formula": "Tl2CuF8", "space_group": "C2/m", "property": "magnetic ground state among collinear orders", "method": {"name": "r²SCAN+U (U = 3 eV on Cu)", "program": "dft", "known_error": "It can choose the wrong order, or give one to a crystal that really has none, and on three antiferromagnets of divalent Cu in our tests, r²SCAN with a U made the strongest coupling 1.3 to 1.9 times the measured one. Its competing phases and elements may have used any of our builds. Put on one zero, their energies agreed within 0.13 meV per atom in nine of ten, but about one magnetic run in fifty ended in another state."}, "notes": ["The moments are spins alone, and a site's is that within a sphere whose radius is about 0.4 of its atom's shortest bond.", "A label such as F1 counts that element's sites, in the structure's order.", "The values with spin–orbit coupling rest on a further run, with no atom moved and the spins started along c. All the others leave it out.", "In our tests on five chlorides and bromides, the gap in r²SCAN with a U was up to 1.5 eV too narrow. We have tested no fluoride, whose gap may be several eV too narrow.", "Where Cu is beyond divalent, the gap and the moments can be false: r²SCAN with a U gave both to LaCuO₃, whose films are paramagnetic metals (Wang et al., arXiv:2504.07369, 2025)."], "caution": "Some of these results are doubtful; see the notes after them.", "structure": {"cell": {"a": 9.128, "b": 6.887, "c": 4.775, "beta": 105.59}, "sites": [["Tl", "4i", 0.3235, 0, 0.5979], ["Cu", "2a", 0, 0, 0], ["F", "4i", 0.1242, 0, 0.75], ["F", "4i", 0.4273, 0, 0.2215], ["F", "8j", 0.152, 0.1947, 0.2622]], "relaxed_in": "r²SCAN+U (U = 3 eV on Cu)", "starting_structure": "a calculated one from the Alexandria database"}, "values": {"magnetic_order": "antiferromagnetic", "kind_of_order_is_decided_in_this_method": true, "net_moment_μB_per_formula_unit": 0.0, "site_moments_μB": {"Cu": [0.81, -0.81], "F1": [0.04, -0.04]}, "with_spin_orbit": {"sizes_of_spin_moments_μB": {"Cu": 0.8}}, "without_it_on_the_same_k_points": {"sizes_of_spin_moments_μB": {"Cu": 0.81}}, "list_of_orders": [{"order": "the ground state's order (spins opposed in all of the Cu–Cu pairs at 4.78 Å and all at 5.72 Å)", "energy_meV_per_magnetic_atom": -2.5}, {"order": "spins opposed in none of the Cu–Cu pairs at 4.78 Å and all at 5.72 Å", "energy_meV_per_magnetic_atom": -2.1}, {"order": "spins opposed in all of the Cu–Cu pairs at 4.78 Å and half at 5.72 Å", "energy_meV_per_magnetic_atom": -1.5}, {"order": "spins opposed in none of the Cu–Cu pairs at 4.78 Å and half at 5.72 Å", "energy_meV_per_magnetic_atom": -1.1}, {"order": "parallel spins", "energy_meV_per_magnetic_atom": 0}]}, "ground_state": {"method": "r²SCAN+U", "program": "dft", "energy_above_hull_meV_per_atom": 19}, "notes_on_the_results": {"notes": ["By their coarse meshes of k-points, the list's energies can be several meV off.", "Spins are opposed in all of the Cu–Cu pairs at 4.78 Å and in all at 5.72 Å.", "This is the lowest state found from seven collinear starts. The list's distances and energies, per Cu, are from rougher runs with fewer k-points, on the structure relaxed from parallel spins. With the full k-points, and relaxed only where that promised a gain, this state lies 2.5 meV per Cu below parallel spins. Relaxing this order promised next to no gain, so its structure is the one to which the parallel start relaxed. The list leaves out further states, from −0.5 up.", "The electrons with a U may settle in several states, and this is the lowest that a search found in this cell."]}}